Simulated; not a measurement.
{"formula": "HfZrN2I2", "space_group": "Pmm2", "property": "relaxed structure and formation energy", "method": {"name": "r²SCAN+rVV10", "program": "dft", "known_error": "On layered crystals in our tests, it missed measured formation enthalpies by 0.08 eV per atom and volumes by 1.9% on average. Its competing phases and elements may have used any of our builds. Put on one zero, their energies agreed within 0.13 meV per atom in nine of ten, but about one magnetic run in fifty ended in another state."}, "notes": ["A learned potential took the relaxation's first steps, and DFT finished it. No distortion of lower symmetry was looked for, except any that an order of spins or orbitals brings, so the crystal may be unstable against one.", "The values with spin–orbit coupling rest on a further run, with no atom moved. All the others leave it out.", "The hull is built from a list of measured and predicted phases of these elements, in the same method. Most of those were relaxed by a learned potential and then loosely by DFT, which in a few left the potential's cell as it was.", "In our tests the cohesive energies of 22 transition metals missed by 0.4 eV per atom on average, and a compound carries its elements' errors in proportion.", "A label such as N1 counts that element's sites, in the structure's order.", "Our list of phases has no other structure of this formula, so none was compared.", "The gap in r²SCAN+rVV10 is typically 20 to 30% too narrow, by our tests.", "With spin–orbit coupling a gap in r²SCAN+rVV10 is usually too narrow, so it needn't be nearer the real one than the gap without."], "structure": {"cell": {"a": 3.723, "b": 4.096, "c": 9.442}, "sites": [["Hf", "1a", 0, 0, 0], ["Zr", "1d", 0.5, 0.5, 0.1789], ["N", "1b", 0, 0.5, 0.0619], ["N", "1c", 0.5, 0, 0.1137], ["I", "1b", 0, 0.5, 0.4233], ["I", "1c", 0.5, 0, 0.7588]], "relaxed_in": "r²SCAN+rVV10", "before_relaxation": {"source": "a calculated one from the Open Quantum Materials Database", "space_group": "Pmm2", "cell": {"a": 3.732, "b": 4.132, "c": 9.451}, "sites": [["Hf", "1a", 0, 0, 0], ["Zr", "1d", 0.5, 0.5, 0.1791], ["N", "1b", 0, 0.5, 0.0601], ["N", "1c", 0.5, 0, 0.1134], ["I", "1b", 0, 0.5, 0.4248], ["I", "1c", 0.5, 0, 0.7581]]}}, "values": {"formation_energy_eV_per_atom": -1.673, "energy_above_hull_meV_per_atom": 1, "cohesive_energy_eV_per_atom": 5.87, "band_gap_eV": 1.83, "gap_is_direct": true, "least_direct_gap_eV": 1.83, "density_g_per_cm3": 6.36, "volume_Å3_per_atom": 23.99, "magnetic_order": "none", "formation_energy_with_spin_orbit_eV_per_atom": -1.664, "band_gap_with_spin_orbit_eV": 1.71, "least_direct_gap_with_spin_orbit_eV": 1.71, "dimensions_of_bonding": 2, "is_polar": true, "nearest_neighbours_Å": {"Hf–N": 2.13, "Zr–N": 2.14, "Hf–I": 2.94, "Zr–I": 2.96}, "neighbours": {"Hf": "4 N (2 at 2.13 and 2 at 2.15 Å) and 2 I at 2.94 Å", "Zr": "4 N (2 at 2.14 and 2 at 2.16 Å) and 2 I at 2.96 Å", "N1": "2 Hf at 2.13 Å and 2 Zr at 2.16 Å", "N2": "2 Zr at 2.14 Å and 2 Hf at 2.15 Å", "I1": "2 Zr at 2.96 Å (78° apart)", "I2": "2 Hf at 2.94 Å (79° apart)"}, "shortest_distances_of_other_pairs_Å": {"Hf–Zr": 3.24, "Hf–Hf": 3.72, "Zr–Zr": 3.72}, "lowest_mixture_of_other_formulas": [{"formula": "HfNI", "space_group": "Pmmn", "share_of_atoms": 0.5, "formation_energy_eV_per_atom": -1.68, "structure_is_by_analogy": true}, {"formula": "ZrNI", "space_group": "Pmmn", "share_of_atoms": 0.5, "formation_energy_eV_per_atom": -1.667, "structure_is_from": "the Materials Project"}], "energy_above_that_mixture_meV_per_atom": 1}, "notes_on_the_results": {"notes": ["Through its 4 N and 2 I, Hf shares edges with 2 Hf and 4 Zr, and corners with 2 Hf (Hf–N–Hf 148°). Through its 4 N and 2 I, Zr shares edges with 4 Hf and 2 Zr, and corners with 2 Zr (Zr–N–Zr 147°).", "The strongest bonds, judged by their lengths, form layers, and the shortest contact between those is I–I at 4.21 Å.", "The formation energy is relative to hcp Hf, ω-Zr (lower in r²SCAN+rVV10 than its usual form), N₂ molecules and solid I₂.", "No moments survive from a start with parallel spins.", "The band gap is direct, at Γ."]}, "run_times": {"relaxation_and_ground_state": ["The learned potential PET-MAD, first guess at the structure, which DFT may not use (6 atoms): 13 s on 4 vCPUs (Intel Xeon).", "r²SCAN+rVV10 single point, 2 runs (6 atoms): 7 s (48 k-points) and 15 s (60 k-points, spin-polarised) on 4 vCPUs.", "r²SCAN+rVV10 relaxation (6 atoms, 60 k-points, 6 steps): 21 s on 4 vCPUs (Intel Xeon).", "r²SCAN+rVV10 relaxation (6 atoms, 252 k-points, 5 steps): 12 s on 16 vCPUs (AMD EPYC).", "r²SCAN+rVV10 single point with band energies, 2 runs (6 atoms, 60 k-points): 7 s (bands at 4 k-points) and 21 s (bands at 102 k-points) on 4 vCPUs (Intel Xeon).", "r²SCAN+rVV10+SOC single point with band energies (6 atoms, 48 k-points, bands at 13 k-points): 20 s on 4 vCPUs (Intel Xeon).", "r²SCAN+rVV10+SOC single point with band energies (6 atoms, 48 k-points, with a search for the band edges over many further k-points): 7 s on 16 vCPUs (AMD EPYC).", "Together these used 12 vCPU-minutes."]}}